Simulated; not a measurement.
{"formula": "K2FeP2O6", "space_group": "C2/m", "property": "effective masses", "method": {"name": "r²SCAN+U without spin–orbit coupling or phonons, as the bare bands' conductivity masses, averaged over each edge's carriers at 300 K", "program": "The DFT code and BoltzTraP2 26.3.1"}, "notes": ["A carrier's mass is the harmonic mean over directions.", "The distance to the next band is the least at one k-point, among the states within 0.1 eV of the edge.", "The moments are held in their order, which a real crystal may have lost at 300 K. Another order, even of nearly the same energy, can halve or double a heavy mass.", "Values are capped at 50 mₑ. A heavier mass is only rough, and the interpolation's noise can make it far too light.", "These masses can depend strongly on the U, and with the same U two codes differed by a quarter in one of our tests. Real carriers in such a crystal may hop as small polarons, which are left out.", "The remaining notes are on the crystal's structure and ground state.", "In our tests on oxides, the gap in r²SCAN with a U missed measured ones by 0.5 eV on average, and was about as often too wide as too narrow.", "r²SCAN+U can choose the wrong magnetic order, or give one to a crystal that really has none."], "caution": "Some of these results are doubtful; see the notes after them.", "values": {"electron_mass_mₑ": 22, "electron_masses_by_direction_mₑ": {"along b": 9.3, "at 2° from a": 36, "at 2° from the normal to the ab plane": "over 50"}, "electron_density_of_states_mass_mₑ": 12, "effective_density_of_conduction_states_at_300_K_per_cm3": 1e+21, "distance_to_the_next_conduction_band_of_its_spin_eV": 0.07, "hole_mass_mₑ": 19, "hole_masses_by_direction_mₑ": {"along b": 9.0, "along a": 23, "normal to the ab plane": "over 50"}, "hole_density_of_states_mass_mₑ": 17, "effective_density_of_valence_states_at_300_K_per_cm3": 1.7e+21, "distance_to_the_next_valence_band_of_its_spin_eV": 0.98}, "structure": {"cell": {"a": 9.73, "b": 5.56, "c": 6.309, "beta": 120.44}, "sites": [["K", "4i", 0.2166, 0, 0.6836], ["Fe", "2a", 0, 0, 0], ["P", "4i", 0.4458, 0, 0.3006], ["O", "4i", 0.2654, 0, 0.1891], ["O", "8j", 0.0088, 0.2705, 0.2436]], "relaxed_in": "r²SCAN+U (U = 2.5 eV on Fe)", "starting_structure": "a calculated one from the Alexandria database"}, "ground_state": {"method": "r²SCAN+U", "program": "dft", "energy_above_hull_meV_per_atom": 29, "magnetic_order": "antiferromagnetic"}, "notes_on_the_results": {"notes": ["Electrons: 9.34 mₑ along b, 35.6 at 2° from a and 250 at 2° from the normal to the ab plane, with a harmonic mean of 21.6. Their density-of-states mass, with all bands and valleys, is 12.0 mₑ. At the edge's own wavevector, the next band of its spin lies 0.14 eV higher. Among the states within 0.1 eV of the edge, that vertical distance falls to about 0.07 eV.", "Holes: 8.97 mₑ along b, 23.4 along a and 940 normal to the ab plane, with a harmonic mean of 19.3. Their density-of-states mass, with all bands and valleys, is 16.6 mₑ. At the edge's own wavevector, the next band of its spin lies 1.10 eV lower. Among the states within 0.1 eV of the edge, that vertical distance falls to about 0.98 eV.", "The magnetic cell is twice as large as the crystal's primitive cell. That folds the bands, so the next band can be the same one, brought from another wavevector.", "The remaining notes are on the crystal's structure and ground state.", "The lowest calculated mixture of competing phases rests on the fitted energy of Fe, with which that metal's compounds are usually off by 0.1 eV for each of its atoms, and seldom by over 0.3. Alloys and other metal-rich compounds of Fe are left out in r²SCAN+U, and one of them might lower the mixture."], "on_the_method": {"known_error": "We have no test on magnets or on bands as narrow as its electrons' and holes', whose masses depend strongly on the functional and the U, and whose real carriers often hop as small polarons."}}, "run_times": {"this_property": ["r²SCAN+U single point with band energies, 5 runs (22 atoms, 144 k-points, spin-polarised): from 7 s (bands at 2 k-points) to 1.9 min (bands at 320 k-points) on 16 vCPUs, summing to 5.1 min.", "BoltzTraP2, band interpolation and Boltzmann transport (22 atoms, 6 bands, 124 irreducible k-points): 3 s on 4 vCPUs (AMD EPYC).", "Together these used 82 vCPU-minutes."]}}